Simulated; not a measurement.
{"formula": "Rb2NaBiAt6", "space_group": "Fm-3m", "property": "point defect", "of": {"defect": "Bi vacancy"}, "method": {"name": "r²SCAN+rVV10 supercell at one k-point, searched from several starting structures in PBEsol, corrected for its size, and set against HSE06's band edges", "program": "VASP 6.6.1, with our DFT code for the band edges and the permittivity, and pydefect 0.10.1 for the correction", "known_error": "This sort of defect wasn't checked systematically, but donors' levels deeper than 0.1 eV were 0.4 eV from measured ones on average, and anion vacancies' 0.6 eV; formation energies were 0.5 eV off for Schottky and Frenkel pairs, nearly all in halides, and a like calculation of neutral oxygen vacancies was 0.8 eV off."}, "notes": ["The remaining notes are on the crystal's structure and ground state.", "Nearly all the compounds of At from which the hull is built are copies of like elements' compounds, so a missing competing phase is likelier than usual.", "Spin–orbit coupling, left out unless a result names it, is strong in At. In our r²SCAN tests it raised four astatides' formation energies by 0.2 eV per At atom, lowered KAtF₄'s by as much, and narrowed the astatides' gaps by up to 0.9 eV.", "The ground state's two gaps alone don't show whether spin–orbit coupling has inverted the bands.", "Without spin–orbit coupling, the gap in r²SCAN+rVV10 of a compound of Pb, Bi or Po can be far wider than the real one, as it is in PbTe and Bi₂Te₃.", "With spin–orbit coupling a gap in r²SCAN+rVV10 is usually too narrow, unless the bands are inverted, so it needn't be nearer the real one than the gap without."], "caution": "Some of these results are doubtful; see the notes after them.", "structure": {"cell": {"a": 12.486}, "sites": [["Rb", "8c", 0.25, 0.25, 0.25], ["Na", "4a", 0, 0, 0], ["Bi", "4b", 0.5, 0.5, 0.5], ["At", "24e", 0.2499, 0, 0]], "relaxed_in": "r²SCAN+rVV10", "starting_structure": "a guess, made by putting other elements into another crystal's structure, with its cell estimated from like compounds, by learned potentials and a fit to DFT's volumes"}, "values": {"stable_charges": null, "transition_levels": null, "formation_energy_with_fermi_level_at_valence_band_top_eV": null, "formation_energy_with_fermi_level_in_mid_gap_eV": null}, "ground_state": {"method": "r²SCAN+rVV10", "program": "our DFT code", "energy_above_hull_meV_per_atom": 77, "magnetic_order": "none"}, "notes_on_the_results": {"notes": ["Charges from +1 to −3 were calculated, in a supercell of 50 atoms whose images lie 12.5 Å apart. There, at one mean-value k-point, away from Γ, VASP relaxed 27 defect structures with PBEsol, and then, with r²SCAN+rVV10, the best at each charge that the defect held. A relaxation stops, often at its first step in the second functional, once it is predicted to gain under 4 meV more in the first or 8 meV in the second, and that gain is counted. One that runs out of steps may have up to 50 meV left. The size correction (after Kumagai and Oba) uses a static permittivity taken as 22. In our DFT code's perturbation theory with r²SCAN a polar vibration is too near zero in frequency to fix the permittivity, and that vibration is taken as real and very soft.", "The band edges are HSE06's, by our DFT code, 2.2 eV apart. Aligned by the mean electrostatic potential, HSE06's valence-band top lies 0.31 eV below r²SCAN+rVV10's, and its conduction-band bottom 0.05 eV above r²SCAN+rVV10's, whose gap is 1.84 eV with the supercell's settings. These values leave out spin–orbit coupling, which narrows the ground state's gap by 0.83 eV. Unless it is said below, a deep level stays put while those edges move, so its depth changes by that edge's shift.", "The defect's levels aren't settled, since at a charge of −1 and −3 the whole cell rearranged. Started from the same rearrangement, the perfect supercell falls by 0.19 eV in PBEsol, so at the search's rough settings the crystal itself isn't stable.", "These further numbers aren't settled. States at a charge of −1 and −3 aren't counted, since the whole cell rearranged. If they are counted, then by r²SCAN+rVV10's own states, at −1 and −3, (−1/−3) lies 0.96 eV above the valence-band top. A rearranged cell's energy may include the 0.19 eV that the perfect supercell gains too. The formation energy in mid-gap is then −1.07 eV, under the conditions of growth that favour the defect most."]}, "run_times": {"this_property": ["Our DFT code, r²SCAN single point, 2 runs (10 atoms): 16 s (3×3×3 k-mesh) and 27 s (5×5×5 k-mesh) on 4 vCPUs (Intel Xeon).", "Our DFT code, r²SCAN single point with band energies, 3 runs (10 atoms): from 30 s (3×3×3 k-mesh, bands at 13 k-points) to 39 s (3×3×3 k-mesh, bands at 22 k-points) on 4 vCPUs (Intel Xeon), summing to 99 s.", "Our DFT code, HSE06 single point with band energies (10 atoms, 3×3×3 k-mesh, bands at 1 k-point): 87 s on 16 vCPUs (Intel Xeon).", "Our DFT code, r²SCAN DFPT Γ-point phonons, permittivity and Born charges with their ground state (10 atoms, 3×3×3 k-mesh, 6×6×6 k-mesh for the field's response in a reduced basis): 3.4 min on 16 vCPUs (AMD EPYC).", "Our DFT code, r²SCAN DFPT Γ-point phonons with their ground state (10 atoms, 5×5×5 k-mesh): 11 min on 16 vCPUs (Intel Xeon).", "pydefect, finite-size charge corrections, 31 runs: 2 to 4 s each on 4 vCPUs, summing to 64 s.", "Its runs, timed or not, include those on the perfect crystal, and any on an element, but not those behind its hull of competing phases."]}}